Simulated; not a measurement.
{"formula": "BaHg4F12", "space_group": "Im-3m", "property": "optical response and colour of a metal", "method": {"name": "r²SCAN", "program": "dft", "known_error": "In our tests on 21 metals, its reflectance near 633 nm missed the measured one by 4 percentage points in the median, but by 19 to 28 in copper, TiN and AuAl₂, and in an earlier test by 38 in VN."}, "notes": ["The spectrum is that of independent particles, without local fields or spin–orbit coupling. The free electrons' damping isn't calculated, but taken as 0.1 eV. The transitions between bands are smeared by 0.1 eV, and their lifetimes, which would smooth peaks and dips, are left out.", "A reflectance is a flat surface's at normal incidence, and the colour is that of its mirror reflection in daylight. They and ε are means over polarisations. The film is free-standing and has that mean ε, and the sunlight is AM1.5G. The sphere is far smaller than the wavelength, and a value for a range is a mean over photon energy. The dip is the lowest clear local minimum from 390 to 750 nm, and its place is only rough.", "The lowest plasmon is taken as the first energy at which ε₁ rises through zero with an ε₂ under 2, or under 5 if that zero is sharp. The strongest peak of energy loss can lie far higher."], "caution": "The crystal's structure or ground state is in some doubt; see the notes after the results.", "values": {"unscreened_plasma_energy_of_free_electrons_eV": 2.64, "lowest_plasmon_eV": 1.8, "interband_onset_eV": null, "width_of_clear_window_above_plasmon_eV": 2.91, "reflectance_percent": {"450 nm": 1, "550 nm": 1, "633 nm": 11, "650 nm": 13}, "permittivity_at_633_nm": {"ε1": 0.22, "ε2": 0.5}, "dip_in_reflectance": {"wavelength_nm": 530, "reflectance_percent": 0}, "interband_ε2": {"0.5 eV": 7.1, "0.75 eV": 1.7, "1 eV": 0.57, "1.25 eV": 0.25, "1.5 eV": 0.14, "2 eV": 0.38, "3 eV": 0.09, "5 eV": 2.0}, "colour_CIELAB": {"L*": 20, "a*": 31, "b*": 20, "C*": 37}, "sunlight_absorbed_by_an_opaque_piece_percent": 56, "daylight_through_a_10_nm_film_percent": 96, "absorption_of_a_small_sphere_in_water_um2_per_um3": {"400 to 700 nm": 4.4, "700 to 1350 nm": 42}, "mean_interband_ε2_from_800_to_2500_nm": 1.3}, "structure": {"cell": {"a": 8.773}, "sites": [["Ba", "2a", 0, 0, 0], ["Hg", "8c", 0.25, 0.25, 0.25], ["F", "24h", 0, 0.2286, 0.2286]], "relaxed_in": "r²SCAN", "starting_structure": "a calculated one from the Alexandria database"}, "ground_state": {"method": "r²SCAN", "program": "dft", "energy_above_hull_meV_per_atom": 36, "magnetic_order": "none"}, "notes_on_the_results": {"notes": ["With the transitions between bands, the lowest plasmon lies at 1.80 eV, where the mean ε₁ rises through zero and ε₂, with the free electrons' part, is 0.47.", "Up to 8 eV, the mean ε₂ of the transitions between bands has local peaks of 0.42 at 1.9 eV, 0.37 at 2.6 eV, 2.7 at 5.4 eV and 1.5 at 6.6 eV. It is already over 1 at 0.3 eV, the lowest energy that is looked at, so no onset is given. But it falls under 1 higher up. Counting only energies below 5 eV, it stays there longest from 0.86 eV, and that stretch ends at 4.71 eV. It stays under 1 from the plasmon up to 4.71 eV, which is a clear window of 2.91 eV.", "Between 0.5 and 5 eV, a small sphere of it in water absorbs with its most prominent peak at 1.23 eV, where its cross-section for each volume is 202 μm² per μm³ and ε is −3.4 + 0.64i. The sphere's plasmon needs ε₁ near −3.5 and a small ε₂.", "The remaining notes are on the crystal's structure and ground state.", "The crystal's relaxation began in space group Im-3 with 17 atoms in the primitive cell, and ended within 0.03 Å of the higher symmetry of space group Im-3m.", "The ground state's Fermi level lies about 0.4 eV below a gap of about 1.8 eV, with 2 holes between them for every 17 atoms.", "By the formula's charges, there are holes on its Hg or its anions, which r²SCAN may spread too far. So the real crystal may have moments or a gap, as most other salts with such holes do in our calculations."]}, "run_times": {"this_property": ["r²SCAN single point with independent-particle optics (17 atoms, 6×6×6 k-mesh, 190 bands, k·p interpolation between the k-points): 1.8 min on 4 vCPUs (Intel Xeon)."]}}